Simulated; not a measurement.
{"formula": "La2TeO6", "space_group": "P2_12_12_1", "property": "dielectric response", "method": {"name": "r²SCAN perturbation theory, at 0 K", "program": "dft", "known_error": "In our tests against measurements, in r²SCAN, electronic permittivities of main-group and closed-shell compounds were typically 4% too high (65 crystals), and static ones under 20 were 4% off (85, mostly measured at room temperature)."}, "notes": ["The indices and the reflectance, at normal incidence, hold well below the gap and above the vibrations, and the polarisability is by Clausius and Mossotti's relation. A single permittivity is a mean over directions, and the single index and the reflectance follow from the mean electronic permittivity. The principal indices are listed lowest first, and the birefringence is their spread.", "Tensors have x along a and y in the plane of a and b, and a Born tensor is that of the atom at its site's listed position, with a row for each direction of the field. An element's sites are numbered in the structure's order.", "The listed frequencies are harmonic, at Γ and transverse, with each degenerate set given once. Stability away from Γ wasn't calculated.", "The static permittivity is for a cell that keeps its shape, so it leaves out any part from a piezoelectric strain.", "The values leave out spin–orbit coupling.", "The remaining notes are on the crystal's structure and ground state.", "The gap in r²SCAN is typically 20 to 30% too narrow, by our tests."], "caution": "The crystal's structure or ground state is in some doubt; see the notes after the results.", "values": {"static_permittivity": 14.3, "electronic_permittivity": 3.85, "ionic_permittivity": 10.5, "refractive_index": 1.96, "principal_refractive_indices": [1.951, 1.965, 1.971], "birefringence": 0.02, "reflectance_below_the_gap": 0.105, "electronic_polarisability_Å3_per_formula_unit": 15.8, "static_permittivity_tensor": [[14.6, 0, 0], [0, 14.6, 0], [0, 0, 13.8]], "electronic_permittivity_tensor": [[3.88, 0, 0], [0, 3.81, 0], [0, 0, 3.86]], "born_charges_e": [{"site": "La1", "mean": 4.07, "tensor": [[4.06, 0.11, 0.09], [0.07, 4.02, 0.08], [0.28, -0.09, 4.14]]}, {"site": "La2", "mean": 4.3, "tensor": [[4.52, 0.05, -0.14], [0.2, 4.25, 0.18], [-0.27, 0.21, 4.13]]}, {"site": "Te", "mean": 5.1, "tensor": [[5.2, -0.06, -0.21], [-0.09, 4.98, -0.08], [-0.03, 0.15, 5.12]]}, {"site": "O1", "mean": -2.28, "tensor": [[-2.46, -0.07, 0.61], [-0.07, -2.74, -0.35], [0.62, -0.32, -1.65]]}, {"site": "O2", "mean": -2.21, "tensor": [[-2.13, 0.69, -0.46], [0.72, -1.93, 0.07], [-0.61, 0.12, -2.57]]}, {"site": "O3", "mean": -2.18, "tensor": [[-1.91, -0.64, -0.42], [-0.75, -2.02, 0.12], [-0.48, 0.11, -2.6]]}, {"site": "O4", "mean": -2.24, "tensor": [[-2.41, 0.64, -0.5], [0.58, -1.93, 0.4], [-0.29, 0.39, -2.38]]}, {"site": "O5", "mean": -2.27, "tensor": [[-2.47, -0.54, 0.07], [-0.6, -2.31, 0.16], [0.08, 0.24, -2.03]]}, {"site": "O6", "mean": -2.3, "tensor": [[-2.4, 0.19, -0.15], [0.24, -2.32, -0.18], [-0.14, -0.17, -2.18]]}], "infrared_active_frequencies_cm-1": [70, 85, 87, 92, 99, 106, 107, 118, 121, 122, 124, 126, 137, 143, 143, 147, 151, 160, 165, 170, 170, 173, 177, 177, 184, 184, 198, 222, 226, 231, 241, 242, 246, 275, 278, 294, 305, 306, 307, 308, 311, 325, 348, 365, 368, 375, 385, 390, 409, 428, 433, 440, 452, 460, 482, 482, 501, 521, 521, 528, 534, 554, 558, 559, 577, 579, 609, 610, 617, 621, 636, 648, 653, 679, 687, 702, 708, 723], "permittivity_that_each_adds": [0.02, 0.03, 0.01, 0.1, 0.05, 0.14, 0.37, 0.02, 0.0, 0.2, 0.17, 0.24, 0.46, 0.07, 0.01, 0.2, 0.11, 0.57, 1.02, 0.58, 0.1, 0.29, 0.0, 0.02, 0.8, 0.0, 0.2, 0.56, 0.0, 0.22, 0.21, 0.0, 0.0, 0.01, 0.02, 0.0, 0.0, 0.01, 0.02, 0.03, 0.01, 0.01, 0.3, 0.63, 0.26, 0.14, 0.08, 0.32, 0.23, 0.14, 0.49, 0.08, 0.01, 0.15, 0.03, 0.06, 0.05, 0.02, 0.0, 0.07, 0.01, 0.01, 0.0, 0.0, 0.03, 0.01, 0.07, 0.17, 0.0, 0.08, 0.09, 0.04, 0.01, 0.0, 0.0, 0.02, 0.0, 0.0], "other_optical_frequencies_cm-1": [62, 79, 96, 101, 109, 128, 139, 164, 167, 186, 222, 235, 289, 299, 321, 351, 376, 402, 450, 462, 493, 527, 589, 606, 621, 646, 703], "highest_polar_longitudinal_frequency_cm-1": 726}, "structure": {"cell": {"a": 5.527, "b": 9.481, "c": 10.396}, "sites": [["La", "4a", 0.0266, 0.1049, 0.4555], ["La", "4a", 0.0283, 0.2179, 0.8588], ["Te", "4a", 0.0407, 0.496, 0.3603], ["O", "4a", 0.0671, 0.8535, 0.0202], ["O", "4a", 0.1678, 0.9462, 0.2788], ["O", "4a", 0.176, 0.6341, 0.2472], ["O", "4a", 0.2018, 0.6371, 0.8252], ["O", "4a", 0.2157, 0.1115, 0.064], ["O", "4a", 0.2469, 0.5843, 0.491]], "relaxed_in": "r²SCAN", "starting_structure": "a calculated one from the Materials Project"}, "ground_state": {"method": "r²SCAN", "program": "dft", "energy_above_hull_meV_per_atom": 0, "magnetic_order": "none"}, "notes_on_the_results": {"notes": ["Of the 10.5 that the ions add to the mean permittivity, 1.02 comes from the vibration at 165 cm⁻¹ (kinetic energy 46% La, 40% O and 14% Te). The lowest vibration that adds 0.1 or more is at 92 cm⁻¹ (80% La and 15% O), and adds 0.10. The polar vibrations' mean frequency, weighted by what each adds and taken over inverse squares, is 184 cm⁻¹.", "The lowest optical vibration's kinetic energy is 50% La, 28% Te and 22% O, and the highest one's 93% O.", "The remaining notes are on the crystal's structure and ground state.", "Learned potentials relaxed some other structures of this formula and put them higher, and DFT didn't calculate them, so one may still be lower."]}, "run_times": {"this_property": ["r²SCAN DFPT Γ-point phonons, permittivity and Born charges with their ground state (36 atoms, 24 k-points, further k-points of its own for the field's response): 4.5 min on 16 vCPUs (AMD EPYC)."]}}